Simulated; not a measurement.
{"formula": "LiH", "space_group": "Fm-3m", "property": "sound speeds, the Debye temperature, and rough estimates of the thermal conductivity", "method": {"name": "Christoffel's equation for sound, starting from the crystal as relaxed in RPBE", "program": "dft", "run_in": "RPBE", "by_quantity": ["Debye temperature, longitudinal speed of sound, transverse speed of sound: RPBE, from the elastic constants"], "in_general": "The elastic constants, from strained cells in the ground state's own method, give the speeds and the Debye temperature. Cahill's model gives the conductivity of a glass, and Slack's formula a rough one for the crystal, with no scattering calculated and the anharmonicity guessed from Poisson's ratio. In our test on 51 measured crystals, with r²SCAN's elastic constants, Slack's was typically off by a factor of 2.6, either way. The ground state's own program gives the stresses. Our own scripts fit the elastic constants to them, and apply the published formulas."}, "values": {"longitudinal_sound_speed_of_a_polycrystal_in_km/s": 10.47, "shear_sound_speed_of_a_polycrystal_in_km/s": 7.06, "Debye_mean_of_the_sound_speeds_in_km/s": 7.67, "highest_sound_speed_in_any_direction_in_km/s": 11.06, "lowest_sound_speed_in_any_direction_in_km/s": 6.2, "acoustic_impedance_of_a_polycrystal_in_MRayl": 8.2, "Debye_temperature_from_the_elastic_constants_in_K": 1123, "least_lattice_thermal_conductivity_at_300_K_by_Cahill's_model_in_W/(m_K)": 1.85, "lattice_thermal_conductivity_at_300_K_by_Slack's_formula_in_W/(m_K)": 95.6}, "structure": {"cell": {"a": 4.067}, "sites": [["Li", "4a", 0, 0, 0], ["H", "4b", 0.5, 0.5, 0.5]], "relaxed_in": "RPBE", "starting_structure": "a measured one, of the deuterated compound, from the Crystallography Open Database"}, "notes_on_the_results": {"notes": ["Sound, from the elastic constants by the DFT code's RPBE: in a polycrystal 10.47 km/s lengthwise and 7.06 in shear, from a bulk modulus of 33.9 GPa, a shear modulus of 39.2 GPa and a density of 0.78 g/cm³. Its acoustic impedance is 8.2 MRayl.", "The three waves' speeds in km/s are 9.72, 7.71 and 7.71 along a. Over all directions they range from 6.20 to 11.06.", "Debye temperature: 1123 K, from a mean speed of 7.67 km/s, which is over the single crystal's directions and weights the slowest waves most.", "Cahill's model gives 1.85 W/(m K) at 300 K for the conductivity that its lattice would have as a glass, which is roughly the least that it could have.", "Slack's formula gives 96 W/(m K) at 300 K, for 2 atoms in the primitive cell and a Grüneisen parameter of 0.93, which is only guessed from Poisson's ratio, 0.08. No scattering of phonons was calculated."]}, "run_times": {"this_calculation": ["RPBE relaxation in a fixed cell for the elastic constants, 2 runs (2 atoms, 10×10×10 k-mesh, 1 step): 1 s each on 4 vCPUs (Intel Xeon)."]}}